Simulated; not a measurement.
{"formula": "ZnV2O6", "space_group": "C2/m", "property": "point defect", "of": {"defect": "Ni on Zn's site"}, "method": {"name": "HSE06 supercell at one k-point, with the atoms held where r²SCAN left them after a search in PBEsol, and corrected for its size", "program": "VASP 6.6.1, with our DFT code for the band gap and the permittivities, and pydefect 0.10.1 for the correction", "known_error": "Twelve levels of V to Ni in five semiconductors, none an oxide or halide, lay 0.2 eV too near the valence band on average and up to 0.75."}, "notes": ["Charges from +2 to −2 were calculated, in a supercell of 72 atoms whose images lie 9.6 Å apart. There, at one mean-value k-point, away from Γ, VASP relaxed 23 defect structures with PBEsol, and then, with r²SCAN, the best at each charge that the defect held. A relaxation stops, often at its first step in the second functional, once it is predicted to gain under 4 meV more in the first or 8 meV in the second, and that gain is counted. One that runs out of steps may have up to 50 meV left. The size correction (after Kumagai and Oba) uses a static permittivity of 10 to 27 by axis.", "Where Ni has a partly filled d or f shell, its levels are less sure, since its structures and spins are r²SCAN's, and a hybrid too can misplace such a shell.", "An electron that might trap itself beside it wasn't sought. Only the nearest neighbours are listed, so longer bonds may be left out.", "In such a compound of V, HSE06's gap may be too wide as well as too narrow, and the levels' depths err with it.", "The remaining notes are on the crystal's structure and ground state.", "A measured crystal that otherwise matches it is reported with a distortion to a lower symmetry, which the calculated one lacks.", "In our tests on thirteen oxides of pentavalent V, the gap in r²SCAN was from 13% narrower than the measured one to 30% wider, and more often wider."], "caution": "Some of these results are doubtful; see the notes after them.", "structure": {"cell": {"a": 9.265, "b": 3.477, "c": 6.633, "beta": 110.34}, "sites": [["Zn", "2a", 0, 0, 0], ["V", "4i", 0.1958, 0, 0.6607], ["O", "4i", 0.0379, 0, 0.7276], ["O", "4i", 0.3059, 0, 0.4325], ["O", "4i", 0.3458, 0, 0.8888]], "relaxed_in": "r²SCAN", "starting_structure": "a measured one from the Crystallography Open Database"}, "values": {"host_band_gap_eV": 3.82, "stable_charges": [1, 0, -1], "transition_levels": [{"charges": "+1/0", "above_valence_band_eV": 0.52, "below_conduction_band_eV": 3.29}, {"charges": "0/-1", "above_valence_band_eV": 3.51, "below_conduction_band_eV": 0.3}]}, "ground_state": {"method": "r²SCAN", "program": "our DFT code", "energy_above_hull_meV_per_atom": 4, "magnetic_order": "none"}, "notes_on_the_results": {"notes": ["VASP then ran HSE06 on five of the defect's structures and on the perfect cell, with the atoms held. Those are the states that were stable in r²SCAN or might become so, and the hybrid hasn't tested any other charge. The valence-band top is the perfect cell's highest level, moved by r²SCAN's step from its k-point to the true top, and the gap of 3.8 eV is HSE06's by our DFT code.", "As the Fermi level rises through the gap, the defect's charge goes from +1 to 0, then −1. (+1/0) lies 0.52 eV above the valence-band top and 3.29 eV below the conduction-band bottom. (0/−1) lies 3.51 eV above the valence-band top and 0.30 eV below the conduction-band bottom.", "Counting from the valence-band top, the study from r²SCAN's energies, in the same gap, has (+2/+1) at 0.44 eV; (+1/0) at 1.08 eV; (0/−1) at 3.23 eV.", "At a charge of 0, with two unpaired electrons and 86% of the atoms' spin on one Ni, it has 6 O at 1.95 to 2.11 Å, where Zn had 6 O at 1.96 to 2.21 Å. At a charge of −1, with one unpaired electron and 76% of the atoms' spin on one Ni and one V, it has 6 O at 1.91 to 2.16 Å, where Zn had 6 O at 1.96 to 2.21 Å. At a charge of +1, with one unpaired electron and 69% of the atoms' spin on one Ni, it has 6 O at 1.85 to 2.01 Å, where Zn had 6 O at 1.96 to 2.21 Å.", "At a charge of −1, HSE06 leaves a force of 2.4 eV/Å, net of any in the perfect cell, on an atom, so that state might gain up to some tenths of an eV by relaxing.", "The remaining notes are on the crystal's structure and ground state.", "The crystal's relaxation began in space group C2 with 9 atoms in the primitive cell, and ended within 0.03 Å of the higher symmetry of space group C2/m."]}, "run_times": {"this_property": ["Our DFT code, r²SCAN single point (9 atoms, 108 k-points): 6 s on 4 vCPUs (AMD EPYC).", "Our DFT code, HSE06 single point with band energies (9 atoms, 108 k-points, bands at 5 k-points): 45 s on 16 vCPUs (AMD EPYC).", "Our DFT code, r²SCAN single point with band energies (9 atoms, 240 k-points, bands at 4 k-points): 20 s on 4 vCPUs (Intel Xeon).", "Our DFT code, r²SCAN DFPT Γ-point phonons, permittivity and Born charges with their ground state (9 atoms, 144 k-points, further k-points of its own for the field's response): 17 s on 16 vCPUs (AMD EPYC).", "pydefect, finite-size charge corrections, 29 runs: 2 to 3 s each on 4 vCPUs, summing to 67 s.", "Its runs, timed or not, include those on the perfect crystal, and the semilocal search for the defect's structures."]}}